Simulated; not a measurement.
{"formula": "PdAl6", "space_group": "Cmcm", "property": "electric field gradients and quadrupole couplings", "method": {"name": "r²SCAN", "program": "our DFT code", "known_error": "In our tests on 74 crystals, 83 quadrupole couplings of various elements lay typically 10% from the measured ones, and within 25% four times in five, though small ones can be far off."}, "notes": ["The gradients are for atoms at rest. Vzz is the tensor's principal value of largest size. A coupling is the size of eQVzz/h, for the isotope's tabulated quadrupole moment Q (Stone, IAEA, INDC(NDS)-0833, 2021). A site's number counts its element's sites in the structure's order.", "The gradient at Pd is what is left of large parts that cancel. In our repeats of gradients over 0.3 × 10²¹ V/m² that passed our other checks, our DFT code's and VASP's sizes differed by over a quarter at 3 of 36 sites of Pd and 12 of 55 of Pt."], "caution": "Some of these results are doubtful; see the notes after them.", "structure": {"cell": {"a": 7.692, "b": 6.399, "c": 9.138}, "sites": [["Pd", "4c", 0, 0.0234, 0.25], ["Al", "8e", 0.1885, 0, 0], ["Al", "8f", 0, 0.3624, 0.1035], ["Al", "8g", 0.1823, 0.6902, 0.25]], "relaxed_in": "r²SCAN", "starting_structure": "a calculated one from the Alexandria database"}, "values": {"sites": {"Pd": {"Vzz_1e21_V_per_m2": -2.58, "asymmetry": 0.24, "isotope": "105Pd", "quadrupole_coupling_size_MHz": 41.2, "highest_NQR_line_MHz": 12.2}, "Al1": {"Vzz_1e21_V_per_m2": 1.07, "asymmetry": 0.47, "Vzz_axis": "along b", "isotope": "27Al", "quadrupole_coupling_size_MHz": 3.78, "highest_NQR_line_MHz": 1.09}, "Al2": {"Vzz_1e21_V_per_m2": -1.18, "asymmetry": 0.57, "Vzz_axis": "towards a neighbouring Pd", "isotope": "27Al", "quadrupole_coupling_size_MHz": 4.2, "highest_NQR_line_MHz": 1.19}, "Al3": {"Vzz_1e21_V_per_m2": -1.73, "asymmetry": 0.34, "Vzz_axis": "towards a neighbouring Pd", "isotope": "27Al", "quadrupole_coupling_size_MHz": 6.14, "highest_NQR_line_MHz": 1.8}}}, "ground_state": {"method": "r²SCAN", "program": "our DFT code", "energy_above_hull_meV_per_atom": 105, "magnetic_order": "none"}, "notes_on_the_results": {"notes": ["By Löwdin's projections, Al1's p orbital along the axis of Vzz holds 0.69 electrons, and the two across it 0.73 each on average; Al2's p orbital along the axis of Vzz holds 0.75 electrons, and the two across it 0.69 each on average; Al3's p orbital along the axis of Vzz holds 0.76 electrons, and the two across it 0.63 each on average. These counts move charge from anions to cations, so they compare only between sites with like neighbours, and to about 0.03 electron. In our tests an imbalance of under 0.2 electron followed the gradient poorly.", "At Pd, a coarser mesh of k-points may change the gradient by up to a quarter, or by 0.04 × 10²¹ V/m² where it is small."]}, "run_times": {"this_property": ["Our DFT code, r²SCAN single point with electric field gradients, 2 runs (14 atoms): 4 s (400 k-points) and 9 s (980 k-points) on 16 vCPUs (AMD EPYC).", "Our DFT code, r²SCAN single point (14 atoms, 400 k-points): 7 s on 16 vCPUs (AMD EPYC).", "Together these used 5.3 vCPU-minutes."]}}